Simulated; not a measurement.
{"formula": "Gd2O3", "space_group": "Ia-3", "property": "relaxed structure and ground state", "method": {"name": "r²SCAN0", "program": "dft", "in_general": "The crystal is relaxed with density functional theory in a plane-wave PAW code, using r²SCAN0, a hybrid of r²SCAN with a quarter of exact exchange, with spin. DFT starts from a learned potential's guess (PET-MAD or PET-OMat) where that lies near the starting structure, and from the starting structure too where the guess goes far. A few collinear magnetic orders are tried wherever a moment survives, and the relaxation keeps the starting symmetry unless such an order lowers it. All this is at 0 K, for perfectly ordered crystals, without zero-point energy, spin–orbit coupling, a Hubbard U or long-range dispersion forces. Here r²SCAN relaxes each crystal first and searches its magnetic orders. r²SCAN0 then relaxes it again on a coarser k-mesh, and its energy is corrected to the usual mesh by the change that r²SCAN shows between the two. In HSE06, where we tested it, that leaves an error of about 2 meV per atom in an insulator, and up to 20 in a metal. Where both functionals give a crystal no moments and a gap of over 0.15 eV, and r²SCAN shows that the coarser mesh displaces its structure, that is corrected in the same way."}, "structure": {"cell": {"a": 10.785}, "sites": [["Gd", "8a", 0, 0, 0], ["Gd", "24d", 0.2816, 0, 0.25], ["O", "48e", 0.0993, 0.1406, 0.6294]], "relaxed_in": "r²SCAN0", "starting_structure": "a measured one from the Crystallography Open Database", "before_relaxation": {"space_group": "Ia-3", "cell": {"a": 10.811}, "sites": [["Gd", "8a", 0, 0, 0], ["Gd", "24d", 0.2793, 0, 0.25], ["O", "48e", 0.0986, 0.139, 0.624]]}}, "values": {"volume_Å3_per_atom": 15.68, "density_g_per_cm3": 7.68, "formation_energy_eV_per_atom": -3.735, "band_gap_eV": 6.18, "least_direct_gap_eV": 6.21, "magnetic_order": "ferrimagnetic", "net_spin_moment_μB_per_formula_unit": 0.0, "largest_atomic_spin_moment_μB": 6.9}, "measured": ["Measured at 293 K: a = 10.811 Å (Delacotte et al., Chemistry of Materials, 2022; COD 4004084). The relaxed volume is 0.7% smaller. In the measured cell, the relaxed fractional coordinates put every atom within 0.07 Å of its measured place."], "notes_on_the_results": {"notes": ["Relaxed Gd₂O₃: space group Ia-3, 40 atoms in the primitive cell, 15.68 Å³ per atom, 7.68 g/cm³", "Neighbours: Gd1 has 6 O at 2.32 Å [GdO₆ octahedron, angles 79 to 101°]. Gd2 has 6 O (2 at 2.29, 2 at 2.30 and 2 at 2.37 Å). O has 4 Gd at 2.29 to 2.37 Å. The shortest Gd–Gd distance is 3.58 Å.", "Formation energy: −3.735 eV per atom, from hcp Gd (space group P6_3/mmc, antiferromagnetic in the lowest state that our search found in r²SCAN0, unlike the real metal) and O₂ molecules.", "Magnetism: undecided, since the lowest states are too close to rank with confidence. One has a net moment of 3.5 μB per formula unit, and the results here are for another, which is ferrimagnetic, with no net moment. That doubt is from r²SCAN's search. Its opposed Gd moments are equal, as in an antiferromagnet, and it counts as ferrimagnetic only because no symmetry relates their sites. Spins are opposed in 2/3 of the Gd1–Gd2 pairs at 3.58 Å and in 2/3 of the Gd2–Gd2 pairs at 3.60 Å. The moments within atomic spheres, whose radii are about 0.4 of each atom's shortest bond and so grow with it, are Gd1 6.90; Gd2 6.90 and −6.90 μB. r²SCAN searched the magnetic orders from 54 collinear starts, and its best with opposed spins was then relaxed in r²SCAN0, as were parallel spins. In r²SCAN0 it lies 2.4 meV per Gd below them. In r²SCAN itself, the best order with opposed spins lies 5.0 meV per Gd below parallel spins.", "r²SCAN had relaxed the crystal to 15.75 Å³ per atom.", "Band gap (r²SCAN0): 6.18 eV, indirect, from H to Γ. Both edges belong to the spin of the positive moments. The least direct gap within one spin is 6.21 eV, at Γ. On this structure r²SCAN's gap is 3.92 eV, and its least direct gap within one spin is 3.96 eV."]}, "run_times": {"this_calculation": ["The learned potential PET-OMat, first guess at the structure, which DFT may not use (40 atoms): 10 s on 4 vCPUs (AMD EPYC).", "r²SCAN single point, 60 runs (spin-polarised): from 7 s to 2.6 min (both of those: 40 atoms, 3×3×3 k-mesh, light settings) on 16 vCPUs, summing to 23 min.", "r²SCAN single point, 3 runs (40 atoms, spin-polarised): from 20 s (16 k-points, light settings) to 59 s (2×2×2 k-mesh) on 4 vCPUs, summing to 1.9 min.", "r²SCAN relaxation (40 atoms, 3×3×3 k-mesh, spin-polarised, 5 steps): 13 s on 16 vCPUs (AMD EPYC).", "r²SCAN0 single point, 2 runs (40 atoms, 2×2×2 k-mesh, spin-polarised): 47 to 59 s each on 32 vCPUs (AMD EPYC).", "PBEsol+U single point, 2 runs (40 atoms, 2×2×2 k-mesh, spin-polarised): 48 to 50 s each on 4 vCPUs (Intel Xeon).", "r²SCAN0 single point, 2 runs (40 atoms, 2×2×2 k-mesh, spin-polarised): 4.2 to 4.3 min each on 32 vCPUs (AMD EPYC).", "r²SCAN0 relaxation, 2 runs (40 atoms, 2×2×2 k-mesh, spin-polarised, 5 steps): 85 s to 2.8 min each on 32 vCPUs (AMD EPYC).", "r²SCAN single point with band energies, 2 runs (40 atoms, 72 k-points, spin-polarised): 56 s (bands at 8 k-points) and 65 s (bands at 38 k-points) on 16 vCPUs (AMD EPYC).", "r²SCAN0 single point with band energies (40 atoms, 2×2×2 k-mesh, bands at 1 k-point, spin-polarised): 61 s on 32 vCPUs (AMD EPYC).", "Together these used 15 vCPU-hours."]}}